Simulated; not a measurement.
{"formula": "CeYS2F2", "space_group": "P4mm", "property": "Bader charges", "method": {"name": "r²SCAN, with Bader's analysis of the density", "program": "our DFT code", "known_error": "In our tests on over 100 crystals, our DFT code's and VASP's mean charges of an element differed by 0.01 e in the median, and by about 0.3 e at most, in perchlorates, where our DFT code's match a calculation with all the electrons."}, "notes": ["Sites are numbered by element in the order of the structure's list, and are given only where an element's atoms differ by 0.05 e or more.", "A Bader charge is not an oxidation state: in a salt it's usually smaller, and in an alloy it also counts how the atoms share the space.", "Our own script averages the atoms' charges, and gives any maximum of the density on a bond between two like atoms of a non-metal or metalloid to those atoms.", "Electrons between the atoms, as in an electride, count as an atom's unless the density has a maximum there.", "The remaining notes are on the crystal's structure and ground state.", "r²SCAN leaves the 4f electron of trivalent Ce at the Fermi level, which can make an insulator a metal. A partly filled 4f shell has several states in r²SCAN, and a calculation can end in one that is up to 0.1 eV per atom above the lowest.", "Without a U, r²SCAN can turn an insulating oxide or halide with moments into a metal.", "r²SCAN can give a metal moments that are too large, or that the real one lacks, and can choose the wrong order."], "caution": "The crystal's structure or ground state is in some doubt; see the notes after the results.", "structure": {"cell": {"a": 3.883, "c": 6.912}, "sites": [["Ce", "1a", 0, 0, 0], ["Y", "1b", 0.5, 0.5, 0.458], ["S", "1a", 0, 0, 0.5755], ["S", "1b", 0.5, 0.5, 0.8694], ["F", "2c", 0.5, 0, 0.2369]], "relaxed_in": "r²SCAN", "starting_structure": "a calculated one from the Open Quantum Materials Database"}, "values": {"mean_charges_e": {"Ce": 2.04, "Y": 2.19, "S": -1.28, "F": -0.84}, "charges_of_unlike_sites_e": {"S1": -1.31, "S2": -1.25}, "mean_basin_volumes_Å3": {"Ce": 17.5, "Y": 13.4, "S": 24.9, "F": 11.8}}, "ground_state": {"method": "r²SCAN", "program": "our DFT code", "energy_above_hull_meV_per_atom": 20, "magnetic_order": "ferromagnetic", "kind_of_order_is_decided_in_this_method": false}, "notes_on_the_results": {"notes": ["The remaining notes are on the crystal's structure and ground state.", "The magnetic order is undecided, since the lowest states are too close to rank with confidence."]}, "run_times": {"this_property": ["Our DFT code, r²SCAN single point with Bader charges (6 atoms, 810 k-points, spin-polarised): 3.3 min on 4 vCPUs (Intel Xeon)."]}}